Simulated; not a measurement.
{"formula": "As2Se3", "space_group": "Pnma", "property": "point defect", "of": {"defect": "Mg on As's site", "site": ["As", "4c", 0.3696, 0.25, 0.9599]}, "method": {"name": "r²SCAN+rVV10 supercell at one k-point, searched from several starting structures in PBEsol, corrected for its size, and set against HSE06's band edges", "program": "VASP 6.6.1, with our DFT code for the band edges and the permittivity, and pydefect 0.10.1 for the correction", "known_error": "Twenty-four acceptors' levels were 0.26 eV from measured ones on average, and mostly too deep; formation energies were 0.5 eV off for Schottky and Frenkel pairs, nearly all in halides, and a like calculation of neutral oxygen vacancies was 0.8 eV off."}, "notes": ["This Mg has no valence electron left to give once the defect's charge is −1, so at +1 the further holes are on the host's atoms, some of which may have formed a new bond. Only the nearest neighbours are listed, so longer bonds may be left out."], "caution": "Some of these results are doubtful; see the notes after them.", "values": {"stable_charges": null, "transition_levels": null, "formation_energy_with_fermi_level_at_valence_band_top_eV": null, "formation_energy_with_fermi_level_in_mid_gap_eV": null}, "structure": {"cell": {"a": 11.735, "b": 3.711, "c": 11.447}, "sites": [["As", "4c", 0.0521, 0.25, 0.1738], ["As", "4c", 0.3696, 0.25, 0.9599], ["Se", "4c", 0.0564, 0.25, 0.6239], ["Se", "4c", 0.2081, 0.25, 0.313], ["Se", "4c", 0.3675, 0.25, 0.5557]], "relaxed_in": "r²SCAN+rVV10", "starting_structure": "a calculated one from the Open Quantum Materials Database"}, "ground_state": {"method": "r²SCAN+rVV10", "program": "our DFT code", "energy_above_hull_meV_per_atom": 34, "magnetic_order": "none"}, "notes_on_the_results": {"notes": ["Charges from +1 to −1 were calculated, in a supercell of 60 atoms whose images lie 11.1 Å apart. There, at one mean-value k-point, away from Γ, VASP relaxed eight defect structures with PBEsol, and then, with r²SCAN+rVV10, the best at each charge that the defect held. A relaxation stops, often at its first step in the second functional, once it is predicted to gain under 4 meV more in the first or 8 meV in the second, and that gain is counted. One that runs out of steps may have up to 50 meV left. The size correction (after Kumagai and Oba) uses a static permittivity of 10 to over 200 by axis. Of two sites it is on the one that is lowest at a charge of −1, by 0.07 eV in PBEsol. Its other charges were started only there, and on another site its levels may differ.", "The band edges are HSE06's, by our DFT code, 1.3 eV apart. Aligned by the mean electrostatic potential, HSE06's valence-band top lies 0.16 eV below r²SCAN+rVV10's, and its conduction-band bottom 0.23 eV above r²SCAN+rVV10's, whose gap is 0.89 eV with the supercell's settings. Unless it is said below, a deep level stays put while those edges move, so its depth changes by that edge's shift.", "The defect's levels aren't settled, since at a charge of 0 the whole cell rearranged. Started from the same rearrangement, the perfect supercell falls by 0.18 eV in PBEsol, so at the search's rough settings the crystal itself isn't stable.", "The study goes on without counting those runs of the defect, so none of the numbers below is settled. That leaves no calculated state at a charge of 0, though one there may be stable. It may lie far lower, so any formation energy below may be far too high, and any charge beyond those that were calculated is a guess. As the Fermi level rises through the gap, the defect's charge goes from +1 to −1. (+1/−1) isn't settled: at a charge of 0, a state that holds its hole may be missing. Whatever that state's energy, the charges +1 and −1 cross 0.30 eV above the valence-band top and 0.97 eV below the conduction-band bottom, so the acceptor level is at least that deep. The charge of +1 may not be stable at all, since the state at a charge of 0 may lie lower.", "At a charge of −1, it has 5 Se at 2.59 to 2.67 Å, where As had 5 Se at 2.39 to 2.78 Å. At a charge of +1, it has 6 Se at 2.60 to 2.94 Å, where As had 5 Se at 2.39 to 2.78 Å, and lies 0.7 Å off the site, and one As atom has moved 0.8 Å away from the defect's site.", "Formation energy, not settled: 0.50 eV with the Fermi level in mid-gap (0.52 eV at the valence-band top and −0.14 eV at the conduction-band bottom), under the conditions of growth that favour the defect most, with chemical potentials, counted from the elements at 0 K, of −2.87 eV for Mg and −0.14 eV for As, in equilibrium with solid AsSe₂ from Alexandria and solid MgSe from the Materials Project. Where the energy is below zero, the defect would form until it had moved the Fermi level.", "At a charge of 0 at least one starting structure didn't settle, or rearranged the whole cell, and is left out.", "These further numbers aren't settled. A state at a charge of 0 isn't counted, since the whole cell rearranged. If it is counted, then by r²SCAN+rVV10's own states, at +1, 0 and −1, (0/−1) lies 1.05 eV inside the valence band, and the uncounted state at a charge of 0 misses being stable by 1.36 eV. A carrier in a wide orbital is counted from its band edge there, and moves with it from r²SCAN to HSE06. The energy of so spread an electron depends on the cell. At its one k-point, the perfect crystal's lowest empty level lies 0.45 eV above the conduction-band bottom. A rearranged cell's energy may include the 0.18 eV that the perfect supercell gains too.", "The remaining notes are on the crystal's structure and ground state.", "The crystal lies 34 meV per atom above another structure of this formula, a measured one (COD 9011471) in space group P2_1/c, whose strongest bonds, judged by their lengths, form layers.", "At its size, the gap in r²SCAN+rVV10 is typically 20 to 40% too narrow, by our tests, and can be under half the real one."]}, "run_times": {"this_property": ["Our DFT code, r²SCAN single point, 2 runs (20 atoms): 15 s (16 k-points) and 38 s (90 k-points) on 4 vCPUs (AMD EPYC).", "Our DFT code, r²SCAN single point with band energies, 3 runs (20 atoms, 48 k-points): from 15 s (bands at 15 k-points) to 61 s (bands at 89 k-points) on 16 vCPUs, summing to 93 s.", "Our DFT code, r²SCAN single point with band energies (20 atoms, 48 k-points, bands at 4 k-points): 29 s on 4 vCPUs (AMD EPYC).", "Our DFT code, HSE06 single point with band energies (20 atoms, 32 k-points, bands at 4 k-points): 4.0 min on 32 vCPUs (AMD EPYC).", "Our DFT code, r²SCAN DFPT Γ-point phonons, permittivity and Born charges with their ground state (20 atoms, 48 k-points, 400-point k-mesh for the field's response in a reduced basis): 48 min on 16 vCPUs (AMD EPYC).", "Our DFT code, r²SCAN DFPT permittivity and Born charges with their ground state (20 atoms, 180 k-points, further k-points of its own for the field's response): 6.8 min on 16 vCPUs (AMD EPYC).", "Our DFT code, r²SCAN DFPT Γ-point phonons with their ground state (20 atoms, 180 k-points): 4.2 min on 16 vCPUs (AMD EPYC).", "pydefect, finite-size charge corrections, 7 runs: 2 to 4 s each on 4 vCPUs (Intel Xeon), summing to 21 s.", "Its runs, timed or not, include those on the perfect crystal, and any on an element, but not those behind its hull of competing phases."]}}